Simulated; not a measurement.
{"formula": "BaO", "space_group": "Fm-3m", "property": "the band gap in the modified Becke–Johnson potential, a semilocal stand-in for a hybrid", "method": {"name": "the mBJ potential, starting from the crystal as relaxed in r²SCAN", "program": "VASP 6.6.1", "run_in": "mBJ", "in_general": "Tran and Blaha's potential (2009) is made for gaps. It is self-consistent on the ground state's structure and magnetic order, without spin–orbit coupling. In our tests against measured gaps, it erred by 0.2 eV without bias for 29 common s–p semiconductors, where r²SCAN was 0.55 too low. mBJ averaged 0.7 too low for wide-gap insulators, 0.4 for empty d shells and 1.3 for copper(I). Open d shells can be far off. VASP gives the potential and its levels, and our own scripts find the band edges.", "caveats": ["The authors of mBJ fitted its two parameters to the measured band gaps of 23 solids, and this crystal may have been among them."]}, "structure": {"cell": {"a": 5.544}, "sites": [["Ba", "4a", 0, 0, 0], ["O", "4b", 0.5, 0.5, 0.5]], "relaxed_in": "r²SCAN", "starting_structure": "a measured one from the Crystallography Open Database"}, "values": {"band_gap_in_mBJ_in_eV": 3.45, "excess_of_the_least_direct_gap_over_the_band_gap_in_mBJ_in_eV": 0}, "notes_on_the_results": {"notes": ["Band gap in mBJ, by VASP, on the structure that r²SCAN gave: 3.45 eV, direct, at X.", "The potential's strength c, which follows from the cell's mean of |∇ρ|/ρ, is 1.36. Becke and Johnson's own potential has c = 1.", "Band gap in r²SCAN itself, by our DFT code in the ground state: 2.38 eV, direct, at X."]}, "run_times": {"this_calculation": ["VASP, mBJ ground state and band-edge search (2 atoms, 6×6×6 k-mesh): 45 s on 16 vCPUs (AMD EPYC)."]}}